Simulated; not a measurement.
{"formula": "CuNiMnTe3", "space_group": "P2_1/m", "property": "Bader charges", "method": {"name": "r²SCAN+rVV10, with Bader's analysis of the density", "program": "our DFT code", "known_error": "In our tests on over 100 crystals, our DFT code's and VASP's mean charges of an element differed by 0.01 e in the median, and by about 0.3 e at most, in perchlorates, where our DFT code's match a calculation with all the electrons."}, "notes": ["Sites are numbered by element in the order of the structure's list, and are given only where an element's atoms differ by 0.05 e or more.", "A Bader charge is not an oxidation state: in a salt it's usually smaller, and in an alloy it also counts how the atoms share the space.", "Our own script averages the atoms' charges, and gives any maximum of the density on a bond between two like atoms of a non-metal or metalloid to those atoms.", "Electrons between the atoms, as in an electride, count as an atom's unless the density has a maximum there.", "The values leave out spin–orbit coupling.", "The remaining notes are on the crystal's structure and ground state.", "r²SCAN+rVV10 can give a metal moments that are too large, or that the real one lacks, and can choose the wrong order."], "structure": {"cell": {"a": 7.435, "b": 3.805, "c": 10.087, "beta": 106.36}, "sites": [["Cu", "2e", 0.0938, 0.25, 0.0844], ["Ni", "2e", 0.5429, 0.25, 0.4285], ["Mn", "2e", 0.7017, 0.25, 0.7027], ["Te", "2e", 0.0745, 0.25, 0.8241], ["Te", "2e", 0.2338, 0.25, 0.4961], ["Te", "2e", 0.4572, 0.25, 0.1707]], "relaxed_in": "r²SCAN+rVV10", "starting_structure": "a calculated one from the Open Quantum Materials Database"}, "values": {"mean_charges_e": {"Cu": 0.15, "Ni": -0.1, "Mn": 0.86, "Te": -0.3}, "charges_of_unlike_sites_e": {"Te1": -0.34, "Te2": -0.21, "Te3": -0.36}, "mean_basin_volumes_Å3": {"Cu": 13.9, "Ni": 12.5, "Mn": 12.1, "Te": 32.8}}, "ground_state": {"method": "r²SCAN+rVV10", "program": "our DFT code", "energy_above_hull_meV_per_atom": 39, "magnetic_order": "ferrimagnetic"}, "run_times": {"this_property": ["Our DFT code, r²SCAN+rVV10 single point with Bader charges (12 atoms, 320 k-points, spin-polarised): 2.5 min on 16 vCPUs (AMD EPYC)."]}}